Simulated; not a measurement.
{"formula": "Ga2Al", "space_group": "P4/mmm", "property": "orbital make-up of the electronic states", "method": {"name": "r²SCAN, with Löwdin's projections of the states", "program": "our DFT code", "known_error": "In our tests on 61 crystals, our DFT code and VASP agreed within 0.05 eV on a centre and 1 point on a share nine times in ten, but another choice of orbitals often changes a share by 10 to 60% of itself, and typically moves a centre by 0.1 eV, or by 0.3 for an early metal's d and 0.7 for a metal's p."}, "notes": ["Our DFT code projects the states on free atoms' orbitals, made orthogonal by Löwdin's method, and our own script averages over energy, so counts and shares are approximate.", "A shell's centre is the mean energy of the middle 80% of its filled states, over all its element's atoms, and its marks are the means around their 10% and 90% points. Its count includes its share of the bonds, so a formally empty shell has one too.", "Energies are from the Fermi level, and states are counted down to −17 eV. A shell may have gaps between its marks, so its centre is a mean and needn't be a level. Weight in a distant band can pull a mark far out, and the centre too.", "Densities of states are of both spins, and are converged to about 5%, except beside narrow peaks and in dips. Those at the Fermi level are averaged over about 0.1 eV, so beside a steep edge they take in its tail.", "The rest of the states lies in shells that aren't named, such as most elements' outer s, or in no orbital, as between the atoms."], "values": {"filled_shells": {"Ga 4s": {"electrons_per_atom": 1.2, "centre_eV": -5.77, "lower_mark_eV": -10.0, "upper_mark_eV": -1.1}, "Ga 4p": {"electrons_per_atom": 1.9, "centre_eV": -3.96, "lower_mark_eV": -9.0, "upper_mark_eV": -0.7}, "Al 3p": {"electrons_per_atom": 1.9, "centre_eV": -5.23, "lower_mark_eV": -9.7, "upper_mark_eV": -1.2}}, "states_at_the_fermi_level_per_eV_per_atom": 0.41, "mean_states_per_eV_per_atom_in_ranges_from_the_fermi_level": {"−1.5 to 0 eV": 0.33, "−0.3 to 0 eV": 0.37, "0 to 0.3 eV": 0.4, "0 to 1.5 eV": 0.36}, "shares_at_the_fermi_level_percent": {"Ga 4p": 58, "Ga 4s": 16, "Al 3p": 13, "the rest": 14}, "states_at_the_fermi_level_per_eV_per_atom_of_its_element": {"Ga 4s": 0.1, "Ga 4p": 0.35, "Al 3p": 0.15}}, "structure": {"cell": {"a": 2.943, "c": 6.162}, "sites": [["Ga", "2g", 0, 0, 0.2945], ["Al", "1c", 0.5, 0.5, 0]], "relaxed_in": "r²SCAN", "starting_structure": "a calculated one, made by putting other elements into a structure from the Materials Project or the Crystallography Open Database and relaxing it with the learned potential PET-OMat"}, "ground_state": {"method": "r²SCAN", "program": "our DFT code", "energy_above_hull_meV_per_atom": 71, "magnetic_order": "none"}, "notes_on_the_results": {"notes": ["Within 1.5 eV of the Fermi level the density of states, per eV and atom and averaged over about 0.1 eV, is highest (0.41) at the Fermi level. Within 1.5 eV of the Fermi level it is lowest (0.27) at −1.15 eV."]}, "run_times": {"this_property": ["Our DFT code, r²SCAN single point with density of states (3 atoms, 864 k-points, 5,324-point k-mesh for the density of states): 12 s on 4 vCPUs (AMD EPYC)."]}}